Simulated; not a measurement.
{"formula": "MgAu4", "space_group": "I4/m", "property": "plasma frequency and Fermi velocity", "method": {"name": "r²SCAN", "program": "The DFT code and BoltzTraP2 26.3.1", "known_error": "In our tests on 28 metals, its plasma frequencies missed the measured ones by 13% in the median and were mostly too high, most of all in the magnets Fe and FeSn, at 1.7 and 2.6 times the measured."}, "notes": ["BoltzTraP2 interpolated the bands from 352 irreducible k-points. The sums over the Fermi surface are at 300 K, without spin–orbit coupling. The plasma frequency is Drude's, unscreened. All electrons are taken to have one mean free path λ, which isn't calculated. Correlations that make electrons heavier are left out."], "values": {"plasma_frequency_eV": 7.79, "rms_fermi_velocity_1e5_m_per_s": 12.3, "resistivity_times_mean_free_path_1e-16_ohm_m2": 10.1, "lowest_plasma_frequency_eV": 7.68, "highest_plasma_frequency_eV": 7.85, "resistivity_times_mean_free_path_along_best_axis_1e-16_ohm_m2": 9.9, "resistivity_times_mean_free_path_along_worst_axis_1e-16_ohm_m2": 10.4}, "structure": {"cell": {"a": 6.511, "c": 4.098}, "sites": [["Mg", "2a", 0, 0, 0], ["Au", "8h", 0.2025, 0.3979, 0]], "relaxed_in": "r²SCAN", "starting_structure": "a calculated one from the Alexandria database"}, "ground_state": {"method": "r²SCAN", "program": "dft", "energy_above_hull_meV_per_atom": 4, "magnetic_order": "none"}, "notes_on_the_results": {"notes": ["The plasma frequency is 7.85 eV in the ab plane and 7.68 along c, with a root mean square of 7.79. On their own k-mesh, these sums have 0.27 states per eV and atom at the Fermi level.", "The resistivity times λ is 9.90 × 10⁻¹⁶ Ω m² in the ab plane and 10.4 along c, with a harmonic mean of 10.1."]}, "run_times": {"this_property": ["r²SCAN single point with band energies, 3 runs (5 atoms, 500 k-points): from 16 s (bands at 125 k-points) to 22 s (bands at 320 k-points) on 4 vCPUs (AMD EPYC), summing to 59 s.", "BoltzTraP2, band interpolation and Boltzmann transport, 2 runs (5 atoms, 4 bands): 7 s (125 irreducible k-points) and 7 s (352 irreducible k-points) on 4 vCPUs (AMD EPYC).", "Together these used 4.9 vCPU-minutes."]}}